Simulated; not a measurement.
{"formula": "CoAs2", "space_group": "P2_1/c", "property": "point defect", "of": {"defect": "Se on As's site", "site": ["As", "4e", 0.3459, 0.6324, 0.1335]}, "method": {"name": "HSE06 supercell at one k-point, with the atoms held where r²SCAN left them after a search in PBEsol, and corrected for its size", "program": "VASP 6.6.1, with our DFT code for the band gap and the permittivities, and pydefect 0.10.1 for the correction", "known_error": "Twenty donors' levels were 0.13 eV from measured ones on average, but the eight deeper than 0.1 eV were 0.3 off and the worst 1.2."}, "notes": ["Only the nearest neighbours are listed, so longer bonds may be left out.", "A shallow level's depth isn't the hybrid's own, since the model takes its mass and permittivity from the study in r²SCAN. HSE06 may make the gap of a non-magnetic compound of Co far too wide, as it does pyrite's by over 1 eV, so levels may lie nearer one edge or both than is given."], "caution": "Some of these results are doubtful; see the notes after them.", "values": {"host_band_gap_eV": 0.28, "stable_charges": [1, 0], "transition_levels": [{"charges": "+1/0", "above_valence_band_eV": 0.28, "below_conduction_band_eV": 0.0, "kind": "shallow donor"}]}, "structure": {"cell": {"a": 5.886, "b": 5.847, "c": 5.937, "beta": 115.78}, "sites": [["Co", "4e", 0.2286, 0.0012, 0.2157], ["As", "4e", 0.1571, 0.1344, 0.8259], ["As", "4e", 0.3459, 0.6324, 0.1335]], "relaxed_in": "r²SCAN", "starting_structure": "a measured one from the Crystallography Open Database"}, "ground_state": {"method": "r²SCAN", "program": "our DFT code", "energy_above_hull_meV_per_atom": 0, "magnetic_order": "none"}, "notes_on_the_results": {"notes": ["Charges from +1 to −1 were calculated, in a supercell of 72 atoms whose images lie 10.7 Å apart. There, at one mean-value k-point, away from Γ, VASP relaxed nine defect structures with PBEsol, and then, with r²SCAN, the best at each charge that the defect held. A relaxation stops, often at its first step in the second functional, once it is predicted to gain under 4 meV more in the first or 8 meV in the second, and that gain is counted. One that runs out of steps may have up to 50 meV left. The size correction (after Kumagai and Oba) uses a static permittivity of 32 to 39 by axis, from our DFT code's perturbation theory with r²SCAN. That functional gives this crystal a direct gap of only 0.30 eV, so the permittivity is a rough one, from a coarse k-mesh that avoids the points of high symmetry. Of two sites it is on the one that is lowest at a charge of +1, by 0.01 eV in PBEsol. Its other charges were started only there, and on another site its levels may differ.", "VASP then ran HSE06 on two of the defect's structures and on the perfect cell, with the atoms held. Those are the states that were stable in r²SCAN or might become so, and the hybrid hasn't tested any other charge. The valence-band top is the perfect cell's highest level, moved by r²SCAN's step from its k-point to the true top, and the gap of 0.3 eV is HSE06's by our DFT code.", "As the Fermi level rises through the gap, the defect's charge goes from +1 to 0. (+1/0) is shallow: no deeper state of its electron was found, and a hydrogen-like model with a calculated band mass of 0.84 free-electron masses binds it by under 0.01 eV. No negative state was found to be stable in the gap.", "Counting from the valence-band top, the study from r²SCAN's energies, in the same gap, has (+1/0) shallow, under 0.01 eV from the conduction-band bottom by a hydrogen-like model.", "At a charge of +1, it has 3 Co at 2.38 Å and 1 As at 2.52 Å, where As had 3 Co at 2.39 Å and 1 As at 2.47 Å.", "This method can miss carriers that trap themselves on low-spin Co in its oxides, so it may miss one on Co here, and a shallow level may in truth be deep. At a charge of −1 the extra electrons spread widely from each of the search's usual starting structures that settled in PBEsol, whose conduction band lies too low. So four distorted starting structures were relaxed again at a k-point where that band lies 0.09 eV higher. None gave a settled structure with those electrons localised in the gap. A DX centre isn't ruled out.", "The remaining notes are on the crystal's structure and ground state.", "In r²SCAN, a gap as narrow as this crystal's is often half the real one, or less."]}, "run_times": {"this_property": ["Our DFT code, r²SCAN single point (12 atoms, 48 k-points): 10 s on 4 vCPUs (AMD EPYC).", "Our DFT code, HSE06 single point with band energies, 2 runs (12 atoms, 96 k-points): 3.5 min (bands at 5 k-points) and 4.3 min (bands at 7 k-points) on 16 vCPUs (AMD EPYC).", "Our DFT code, r²SCAN single point with band energies (12 atoms, 5×5×5 k-mesh, bands at 4 k-points): 11 s on 4 vCPUs (AMD EPYC).", "Our DFT code, r²SCAN DFPT permittivity and Born charges with their ground state (12 atoms, 48 k-points): 5.2 min on 16 vCPUs (AMD EPYC).", "Our DFT code, r²SCAN DFPT Γ-point phonons with their ground state (12 atoms, 48 k-points): 21 min on 16 vCPUs (AMD EPYC).", "pydefect, finite-size charge corrections, 9 runs: 2 to 3 s each on 4 vCPUs (Intel Xeon), summing to 20 s.", "Its runs, timed or not, include those on the perfect crystal, and the semilocal search for the defect's structures."]}}